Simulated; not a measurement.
{"formula": "LaAs2P3", "space_group": "P2_1/m", "property": "relaxed structure and formation energy", "method": {"name": "r²SCAN", "program": "dft", "known_error": "On compounds other than oxides and halides in our tests, it missed measured formation enthalpies by 0.06 eV per atom and volumes by 1.6% on average. Its competing phases and elements may have used one too. Put on one zero, their energies agreed within 0.13 meV per atom in nine of ten, but about one magnetic run in fifty ended in another state."}, "notes": ["A learned potential took the relaxation's first steps, and DFT finished it. No distortion of lower symmetry was looked for, except any that an order of spins or orbitals brings, so the crystal may be unstable against one.", "The hull is built from a list of measured and predicted phases of these elements, in the same method. Most of those were relaxed by a learned potential and then loosely by DFT, which in a few left the potential's cell as it was.", "A label such as P1 counts that element's sites, in the structure's order.", "Our list of phases has no other structure of this formula, so none was compared."], "caution": "Some of these results are doubtful; see the notes after them.", "values": {"formation_energy_eV_per_atom": -0.653, "energy_above_hull_meV_per_atom": 11, "cohesive_energy_eV_per_atom": 3.96, "band_gap_eV": 0.0, "states_at_fermi_level_per_eV_per_atom": 0.05, "unenhanced_sommerfeld_coefficient_mJ_per_K2_per_mol_of_atoms": 0.12, "density_g_per_cm3": 4.7, "volume_Å3_per_atom": 22.48, "magnetic_order": "none", "dimensions_of_bonding": 3, "is_polar": false, "nearest_neighbours_Å": {"P–P": 2.22, "As–P": 2.3, "La–P": 3.01}, "neighbours": {"La": "4 P (1 at 3.01, 1 at 3.07 and 2 at 3.17 Å) and 6 As (2 at 3.14, 2 at 3.21 and 2 at 3.64 Å) [3 more P at 3.97 to 4.05 Å]", "As": "1 P at 2.30 Å, 1 As at 2.45 Å (P–As–As 101°) and 3 La (1 at 3.14, 1 at 3.21 and 1 at 3.64 Å)", "P1": "2 P at 2.22 Å (88° apart) and 2 La at 3.01 and 3.07 Å", "P2": "2 P at 2.22 Å, 1 As at 2.30 Å and 1 La at 3.17 Å"}, "lowest_mixture_of_other_formulas": [{"formula": "LaP5", "space_group": "P2_1/m", "share_of_atoms": 0.6, "formation_energy_eV_per_atom": -0.693, "structure_is_from": "the Materials Project"}, {"formula": "LaAs2", "space_group": "P2_1/c", "share_of_atoms": 0.2, "formation_energy_eV_per_atom": -1.237, "structure_is_from": "the Materials Project"}, {"formula": "As", "share_of_atoms": 0.2}], "energy_above_that_mixture_meV_per_atom": 11}, "structure": {"cell": {"a": 4.967, "b": 9.854, "c": 5.771, "beta": 107.26}, "sites": [["La", "2e", 0.0807, 0.25, 0.3861], ["As", "4f", 0.2785, 0.5517, 0.3778], ["P", "2e", 0.2837, 0.25, 0.9325], ["P", "4f", 0.3841, 0.593, 0.0219]], "relaxed_in": "r²SCAN", "before_relaxation": {"source": "a calculated one, made by putting other elements into a structure from the Materials Project or the Crystallography Open Database and relaxing it with the learned potential PET-OMat", "space_group": "P2_1/m", "cell": {"a": 4.912, "b": 9.899, "c": 5.776, "beta": 107.67}, "sites": [["La", "2e", 0.0923, 0.25, 0.389], ["As", "4f", 0.2748, 0.5569, 0.381], ["P", "2e", 0.2776, 0.25, 0.9312], ["P", "4f", 0.3807, 0.5945, 0.0157]]}}, "notes_on_the_results": {"notes": ["The states at the Fermi level are averaged over about 0.1 eV. Its bands overlap so little that this average may be what gives it most of them, so they and the Sommerfeld coefficient are only rough.", "Through its 4 P, La shares corners with 2 La (La–P–La 143°). That count leaves out As.", "The formation energy is relative to double hcp La, black As (not its usual form) and black P (measured enthalpies usually start from red P or else from white P, which lies higher).", "No moments survive from a start with parallel spins.", "It has no gap, as the valence and conduction bands overlap, by at least 0.08 eV.", "Its bands, in r²SCAN, touch or overlap only slightly, and that functional can close a real gap."]}, "run_times": {"relaxation_and_ground_state": ["The learned potential PET-MAD, first guess at the structure, which DFT may not use (12 atoms): 13 s on 4 vCPUs (Intel Xeon).", "r²SCAN single point, 2 runs (12 atoms): 14 s (126 k-points, light settings) and 16 s (40 k-points, spin-polarised) on 4 vCPUs (AMD EPYC).", "r²SCAN single point, 2 runs (12 atoms): 10 s (126 k-points, spin-polarised, light settings) and 11 s (324 k-points) on 16 vCPUs (AMD EPYC).", "r²SCAN relaxation (12 atoms, 168 k-points, 8 steps): 19 s on 16 vCPUs (AMD EPYC).", "r²SCAN single point with band energies, 2 runs (12 atoms, 168 k-points): 12 s (bands at 34 k-points) and 25 s (bands at 275 k-points) on 16 vCPUs (AMD EPYC).", "Together these used 23 vCPU-minutes."]}}